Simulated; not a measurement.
{"layers_of": "tmeda", "formula": "C6H16N2", "series": "Only the coverage changes.", "abbreviations": {"tmeda": "tetramethylethylenediamine, C6H16N2"}, "face": "NiSi(111)", "about": "Part of a network of reactions for the thermal atomic layer deposition of NiSi on itself. The slab was cut from the crystal at rev-vdW-DF2's lattice (a = 5.156, b = 3.364, c = 5.600 Å), and is 8.2 Å thick, with its lowest 57% of atoms held and Ni and Si outermost. In rev-vdW-DF2 it had the lowest surface energy, by only 1 to 3%, of 39 endings of 9 low-index faces that aren't polar, each in its smallest cell, at chemical potentials midway between those of the film's equilibria with its two neighbouring solids. In rev-vdW-DF2's tests of this slab with Cl, CO and an adatom, a finer k-mesh than the energies' moved an energy of adsorption by up to 0.01 eV (0.8%), a wider cell (where the site was the same) by 0.009 eV (0.7%), and more held layers by 0.03 eV (2.3%), where the percentages are of those energies' mean size.", "method": "Plane-wave PAW DFT in our DFT code. rev-vdW-DF2 made the structures and vibrations, from starts that learned potentials proposed, and r²SCAN+rVV10, optB88-vdW and RPBE are single points on those structures. optB88-vdW is close kin to rev-vdW-DF2, so their agreement shows little. RPBE has no dispersion, so it binds large fragments too weakly, to the slab and to each other. A star marks what is adsorbed. Energies are electronic, with no zero-point energy unless they say so. PET-MAD ran with D3 dispersion. The slab is Ni42Si48, with its lowest 51 atoms held, in a cell of 1.16 nm² by 27.5 Å, with a dipole correction. Its k-mesh is 2×2 shifted for structures and 3×3 shifted for energies, which are extrapolated from a Gaussian smearing of 0.2 eV. Each energy had a search for lower electronic states. rev-vdW-DF2's also tested for a magnet, and the other methods have spin only where it found one. Each layer is the lowest that was found with every copy whole and touching the slab, and with no atom of the slab over about 1.8 Å from its site. It has to repeat with the cell, so an order that doesn't fit is missed. Copies may not come within bonding distance, of about 1.25 single bonds, except by metal, Si or B atoms, or as bare P. Nothing here tests a layer against breaking up, or against a compound of the film. The cell holds only a few copies, and some counts can't pack evenly in it. So where the binding jumps, and by how much, depends on the cell as well as on the ligand. ", "known_errors": ["Against 9 binding energies of H, O and small molecules on Ru, Rh and Ir, derived from measurements, the mean absolute error was 0.33 eV (29% of the mean size) in rev-vdW-DF2, 0.49 (43%) in r²SCAN+rVV10, 0.33 (29%) in optB88-vdW and 0.29 (25%) in RPBE. In rev-vdW-DF2, all of them were too strong. RPBE's error is mostly that of NH₃ and two alkanes, which it binds too weakly or not at all. In rev-vdW-DF2, 7 differences between them of over 0.2 eV (0.61 on average) were 25% off, and 100% had the right sign. So rev-vdW-DF2 missed our pass mark (0.2 eV and 25%, with differences under 50% off and 85% right in sign). Trends between faces are barely tested. No measured case had a halogen, a precursor or a large ligand, or was on Mo or a compound.", "Against the 7 densest layers seen in vacuum on Ru and Rh, the mean absolute error was 0.10 of a layer (17% of the mean size) in rev-vdW-DF2, 0.14 (23%) in r²SCAN+rVV10, 0.10 (17%) in optB88-vdW and 0.08 (14%) in RPBE. Ours end where one more molecule binds by under 30 kT, partly at assumed temperatures, and Cl's and Br's were 56% and 31% too dense in rev-vdW-DF2, though slow sticking may limit the measured ones. Against 2 measured falls of binding with coverage on Ru, the mean absolute error was 0.18 eV (41% of the mean size) in rev-vdW-DF2, 0.15 (34%) in r²SCAN+rVV10, 0.18 (40%) in optB88-vdW and 0.07 (16%) in RPBE. So rev-vdW-DF2 met our pass mark (20% in the layers, and 0.2 eV and 50% in the falls). No measured case was of a large ligand, or on Mo or a compound.", "For 42 random fragments and faces, a search twice as long from another seed differed by 0.010 eV a copy on average over 216 counts (4% of their mean change with coverage), and 0.24 at worst, where no atom of the slab had moved by over 0.8 Å. Where one had, it was 0.037 eV a copy on average over 69 counts (11% of their mean change with coverage), and 0.23 at worst.", "In 54 random cases with no spin in the narrower cells, VASP's r²SCAN+rVV10 gave the changes in a copy's mean energy with coverage within 0.011 eV of this program's on average (2.4% of their mean size), and 0.05 eV at worst."], "search": "At each count the learned potential PET-MAD began 80 to 96 relaxations, of ordered and random arrangements and of changes to the lowest. Another learned potential also ranked the lowest, with short anneals. DFT relaxed up to 5 of each count, and a lower one may exist.", "reaction": "tmeda(g) → tmeda*", "how_to_read": "A further copy's energy is the mean for those added since the row before. Structures have z from the clean slab's highest atom, and leave out H. Distances between copies leave out H.", "clean_face_in_rev-vdW-DF2": {"sides_Å": [[12.21, 0.0], [-3.64, 9.48]], "repeats_of_its_smallest_cell": 3, "work_function_eV": 4.92, "highest_atoms_Å": "Ni -0.80 9.46 -1.69; Ni 4.48 6.30 -1.69; Ni 9.76 3.14 -1.69; Ni 3.29 2.61 -1.37; Ni 4.93 8.94 -1.37; Ni -2.00 5.78 -1.37; Si 1.27 3.45 -0.60; Si 6.56 0.29 -0.60; Si 8.20 6.61 -0.60; Ni 5.72 2.53 -0.51; Ni 7.36 8.85 -0.51; Ni 0.44 5.69 -0.52; Si 0.93 0.04 -0.30; Si 2.57 6.36 -0.30; Si 7.86 3.20 -0.30; Si 4.21 4.40 -0.20; Si 9.50 1.24 -0.20; Si -1.07 7.57 -0.20; Ni 1.14 8.19 -0.25; Ni 6.43 5.03 -0.25; Ni -0.50 1.86 -0.25; Si 4.20 0.91 0.00; Si 5.84 7.23 0.00; Si -1.08 4.07 0.00"}, "layers": [{"copies": 1, "per_nm²": 0.9, "each_further_copy_eV": {"rev-vdW-DF2": -1.73, "r²SCAN+rVV10": -1.98, "optB88-vdW": -1.78, "RPBE": 0.08, "range": "2.06 eV, 148% of their mean size (0.25 eV without RPBE)", "signs": "differ, but only by RPBE's"}, "in_rev-vdW-DF2": {"copies_by_their_bonds": {"N to 1 Si (×2)": 1}, "bonds_to_the_slab_Å": {"N–Si": "2.11 to 2.27"}, "mean_bader_charge_e": -0.02, "work_function_eV": 3.0, "largest_move_of_a_slab_atom_Å": 0.16, "structure_Å": "C 9.92 5.32 2.47; N 10.95 4.32 2.08; C 12.27 4.79 2.58; C 10.72 2.98 2.71; C 9.27 2.47 2.68; N 9.12 1.09 2.15; C 7.74 0.64 2.43; C 10.06 0.14 2.79"}}, {"copies": 2, "per_nm²": 1.7, "each_further_copy_eV": {"rev-vdW-DF2": -1.06, "r²SCAN+rVV10": -1.19, "optB88-vdW": -1.27, "RPBE": 0.19, "range": "1.46 eV, 157% of their mean size (0.21 eV without RPBE)", "signs": "differ, but only by RPBE's"}, "mean_of_all_copies_eV": {"rev-vdW-DF2": -1.4, "r²SCAN+rVV10": -1.58, "optB88-vdW": -1.53, "RPBE": 0.14}, "in_rev-vdW-DF2": {"copies_by_their_bonds": {"N to 1 Si": 2}, "bonds_to_the_slab_Å": {"N–Si": "2.13 to 2.15"}, "to_the_nearest_other_copy_Å": "3.46", "mean_bader_charge_e": -0.06, "work_function_eV": 2.88, "largest_move_of_a_slab_atom_Å": 0.09, "structure_Å": "C -1.81 2.96 2.71; N -1.30 4.23 2.12; C -2.31 5.28 2.37; C -0.03 4.66 2.80; C 1.01 3.56 2.98; N 2.30 4.10 3.42; C 3.31 3.05 3.36; C 2.23 4.67 4.75; C 1.60 8.48 3.61; N 3.03 8.70 3.85; C 3.22 9.72 4.88; C 3.72 9.07 2.61; C 5.21 8.81 2.66; N 5.66 7.45 2.18; C 4.81 6.37 2.73; C 7.04 7.25 2.68"}}, {"copies": 3, "per_nm²": 2.6, "each_further_copy_eV": {"rev-vdW-DF2": -1.1, "r²SCAN+rVV10": -1.26, "optB88-vdW": -1.3, "RPBE": 0.32, "range": "1.62 eV, 163% of their mean size (0.20 eV without RPBE)", "signs": "differ, but only by RPBE's"}, "mean_of_all_copies_eV": {"rev-vdW-DF2": -1.3, "r²SCAN+rVV10": -1.47, "optB88-vdW": -1.45, "RPBE": 0.2}, "in_rev-vdW-DF2": {"copies_by_their_bonds": {"N to 1 Si": 3}, "bonds_to_the_slab_Å": {"N–Si": "2.17"}, "to_the_nearest_other_copy_Å": "3.68", "mean_bader_charge_e": -0.06, "work_function_eV": 2.14, "largest_move_of_a_slab_atom_Å": 0.07, "structure_Å": "C 3.49 -0.15 2.70; N 3.98 1.12 2.13; C 3.02 2.21 2.44; C 5.35 1.44 2.62; C 5.53 1.48 4.14; N 6.89 1.90 4.49; C 7.19 1.58 5.87; C 7.10 3.31 4.23; C 5.13 6.17 2.70; N 5.62 7.44 2.13; C 4.66 8.53 2.44; C 6.99 7.76 2.63; C 7.16 7.81 4.15; N 8.51 8.23 4.51; C 8.80 7.93 5.90; C 8.73 9.65 4.24; C -1.77 3.00 2.70; N -1.29 4.28 2.13; C -2.26 5.36 2.44; C 0.08 4.61 2.62; C 0.26 4.64 4.14; N 1.61 5.07 4.48; C 1.93 4.75 5.87; C 1.81 6.49 4.23"}}], "denser_layers": "With 4 copies PET-MAD's relaxations left no such layer: a copy rose out of contact with the slab (17 starts); two copies came within bonding distance (14 starts); one of the slab's atoms left its site (1 start). DFT didn't try that count. So the last row is where the search ended, and a real layer may saturate before or after it.", "whether_the_methods_agree_on_further_copies": {"margin_eV": 0.05, "on_each_member's_sign": {"agree": 0, "disagree": 3}, "on_each_pair's_order": {"agree": 2, "disagree": 1}}, "run_times": ["a search for a fragment's layers with the learned potential PET-MAD (210 atoms): 3,066 s on 16 vCPUs (AMD EPYC).", "anneals by molecular dynamics, and relaxations with a learned potential, and not DFT, 3 runs (114 to 162 atoms): 32 to 93 s each on one shared H100.", "relaxations with a learned potential, and not DFT, 3 runs (114 to 162 atoms): 2 to 3 s each on one shared H100.", "rev-vdW-DF2 relaxation of a slab in our DFT code, 15 runs (90 to 162 atoms): 40 to 512 s each on 16 vCPUs (AMD EPYC).", "rev-vdW-DF2 single point on a slab in our DFT code, with a search for lower electronic states, 5 runs (90 to 162 atoms): 25 to 719 s each on 16 vCPUs (AMD EPYC, Intel Xeon).", "r²SCAN+rVV10 single point on a slab in our DFT code, with a search for lower electronic states, 4 runs (90 to 162 atoms): 171 to 296 s each on 16 vCPUs (AMD EPYC).", "optB88-vdW single point on a slab in our DFT code, with a search for lower electronic states, 4 runs (90 to 162 atoms): 38 to 73 s each on 16 vCPUs (AMD EPYC).", "RPBE single point on a slab in our DFT code, with a search for lower electronic states, 4 runs (90 to 162 atoms): 40 to 68 s each on 16 vCPUs (AMD EPYC)."]}